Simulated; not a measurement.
{"formula": "Rb3Ce3ZrSe8", "space_group": "R-3m", "property": "magnetic ground state among collinear orders", "method": {"name": "r²SCAN+rVV10", "program": "dft", "known_error": "On compounds of Ce, Yb and the actinides in our tests, it told rightly whether a magnet has a net moment or is an antiferromagnet in 29 of 41, and gave moments to 30 of 43 that have no magnetic order. Its competing phases and elements may have used any of our builds. Put on one zero, their energies agreed within 0.13 meV per atom in nine of ten, but about one magnetic run in fifty ended in another state."}, "notes": ["The moments are spins alone, and a site's is that within a sphere whose radius is about 0.4 of its atom's shortest bond.", "r²SCAN leaves the 4f electron of trivalent Ce at the Fermi level, which can make an insulator a metal. A partly filled 4f shell has several states in r²SCAN, and a calculation can end in one that is up to 0.1 eV per atom above the lowest.", "Beside the open 4f shell of trivalent Ce, Eu or Yb, the gap in r²SCAN+rVV10 usually opens at the 4f levels, and was 4 to 8 times too narrow in our tests on five oxides.", "The moment on Ce is the spin alone, without the orbital moment, which opposes the spin and is usually larger."], "caution": "Some of these results are doubtful; see the notes after them.", "values": {"magnetic_order": "ferromagnetic", "kind_of_order_is_decided_in_this_method": false, "net_moment_μB_per_formula_unit": 3.0, "magnetisation_T": 0.069, "site_moments_μB": {"Ce": 1.01}, "list_of_orders": [{"order": "spins opposed in none of the Ce–Ce pairs at 4.26 Å and all at 8.39 Å", "energy_meV_per_magnetic_atom": 0.0}, {"order": "parallel spins", "energy_meV_per_magnetic_atom": 0}, {"order": "spins opposed in 2/3 of the Ce–Ce pairs at 4.26 Å and 1/3 at 8.39 Å", "energy_meV_per_magnetic_atom": 0.0}, {"order": "spins opposed in 2/3 of the Ce–Ce pairs at 4.26 Å and 2/3 at 8.39 Å", "energy_meV_per_magnetic_atom": 0.3}]}, "structure": {"cell": {"a": 8.526, "c": 24.064}, "sites": [["Rb", "9d", 0.5, 0, 0.5], ["Ce", "9e", 0.5, 0, 0], ["Zr", "3a", 0, 0, 0], ["Se", "6c", 0, 0, 0.2652], ["Se", "18h", 0.1538, 0.8462, 0.0636]], "relaxed_in": "r²SCAN+rVV10", "starting_structure": "a calculated one from the Alexandria database"}, "ground_state": {"method": "r²SCAN+rVV10", "program": "dft", "energy_above_hull_meV_per_atom": 19}, "notes_on_the_results": {"notes": ["By their coarse meshes of k-points, the list's energies can be several meV off.", "The lowest orders that were compared lie within 1 meV per magnetic atom of each other, so in this method the crystal would order only below about 10 K, if at all, unless other pairs of spins couple more strongly.", "The magnetic order is undecided, since the states that were compared may fill their orbitals differently. The values are for the one that ends lowest.", "This is the lowest state found from five collinear starts. The list's distances and energies, per Ce, are from rougher runs with fewer k-points, on the structure relaxed from parallel spins. With the full k-points, and relaxed only where that promised a gain, the best other state lies 31 meV per Ce higher. The list leaves out the state without moments, which lies at +619.", "In our runs on such 4f spins, the parallel order and the best opposed one mostly lie within a few meV, so a difference this large probably comes from another filling of the 4f orbitals. So the order is in doubt."]}}